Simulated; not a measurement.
{"formula": "Cs2GeCl6", "space_group": "Fm-3m", "property": "refractive index and optical absorption", "method": {"name": "r²SCAN+rVV10 by independent particles, moved to HSE06's gap, without excitons, local fields, phonons or spin–orbit coupling", "program": "dft", "known_error": "In our tests on 54 crystals with direct gaps over 1.2 eV, it missed the refractive index measured below the gap by 3% on average, while Abbe numbers were about a quarter too high, and absorption near the edge was often only half the measured."}, "notes": ["The onsets share the error of HSE06's gap. In our tests on 31 oxides and halides of Zn, Cd, Ga, In, Ge, Sn or Sb, HSE06's gap was nearly always narrower than the measured one, by 0.55 eV on average.", "The remaining notes are on the crystal's structure and ground state.", "The gap of a halide in r²SCAN+rVV10 is typically 25 to 35% too narrow, by our tests."], "structure": {"cell": {"a": 10.147}, "sites": [["Cs", "8c", 0.25, 0.25, 0.25], ["Ge", "4a", 0, 0, 0], ["Cl", "24e", 0.2281, 0, 0]], "relaxed_in": "r²SCAN+rVV10", "starting_structure": "a measured one from the Crystallography Open Database"}, "values": {"refractive_index_at_long_wavelengths": 1.76, "electronic_permittivity": 3.1, "refractive_index_at_589_nm": 1.79, "abbe_number": 34, "onset_of_direct_absorption_at_1_per_μm_eV": 3.89, "onset_above_band_gap_eV": 0.43, "onset_of_direct_absorption_at_10_per_μm_eV": 4.68, "direct_absorption_at_589_nm_per_μm": 0, "efficiency_of_an_ideal_solar_cell_0.5_μm_thick_by_direct_absorption_percent": 0.1}, "measured": ["Measured: refractive index 1.68 (I1_1, at 589 nm)."], "ground_state": {"method": "r²SCAN+rVV10", "program": "dft", "energy_above_hull_meV_per_atom": 0, "magnetic_order": "none"}, "notes_on_the_results": {"notes": ["Every transition is moved up by 0.95 eV, which makes the least direct gap 3.46 eV, as in HSE06. That is also its band gap.", "The transition across r²SCAN+rVV10's least direct gap, at Γ, is forbidden or nearly so: its Kane energy 2|p|²/m is under 0.01 eV. The first transition at that point whose mean Kane energy is 1 eV or more lies 0.41 eV higher.", "Direct absorption that is under 1 per μm, but can still matter in a thick piece, begins at the least direct gap of 3.46 eV.", "Up to 10 eV, the mean ε₂, smoothed, has peaks of 0.81 at 4.8 eV and 4.2 at 7.8 eV."]}, "run_times": {"this_property": ["HSE06 single point (9 atoms, 4×4×4 k-mesh): 8 s on 16 vCPUs (AMD EPYC).", "r²SCAN+rVV10 single point with independent-particle optics, 2 runs (9 atoms, 4×4×4 k-mesh): 12 s (1 k-point for the optics, 20 empty bands) and 67 s (47 empty bands) on 4 vCPUs (AMD EPYC).", "Together these used 7.4 vCPU-minutes."]}}